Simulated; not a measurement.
{"formula": "AlF3", "space_group": "P4/nmm", "property": "point defect", "of": {"defect": "interstitial H"}, "method": {"name": "r²SCAN supercell at one k-point, searched from several starting structures in PBEsol, corrected for its size, and set against HSE06's band edges", "program": "VASP 6.6.1, with our DFT code for the band edges and the permittivity, and pydefect 0.10.1 for the correction", "known_error": "Hydrogen's levels were 0.07 eV from measured ones on average in eight semiconductors, though in wide gaps it came out deep where a shallow state is also seen; formation energies were 0.5 eV off for Schottky and Frenkel pairs, nearly all in halides, and a like calculation of neutral oxygen vacancies was 0.8 eV off."}, "notes": ["Charges from +1 to −1 were calculated, in a supercell of 128 atoms whose images lie 12.5 Å apart. There, at one mean-value k-point, away from Γ, VASP relaxed twelve defect structures with PBEsol, and then, with r²SCAN, the best at each charge that the defect held. A relaxation stops, often at its first step in the second functional, once it is predicted to gain under 4 meV more in the first or 8 meV in the second, and that gain is counted. One that runs out of steps may have up to 50 meV left. The size correction (after Kumagai and Oba) uses a static permittivity of 4.4 to 4.8 by axis.", "Only its likeliest places were calculated, so a lower one may have been missed. Only the nearest neighbours are listed, so longer bonds may be left out. HSE06 often makes so wide a gap too narrow, by a few tenths of an eV or, in the widest, by over 2 eV, so levels may lie further from one edge or both than is given, and one just inside the true gap may be missed. The edges' error also passes into the formation energies of charged states, and of those with a shallow or localised carrier.", "The remaining notes are on the crystal's structure and ground state.", "A real form can lie above another if it is made at high pressure or temperature. DFT can also misrank two forms, as r²SCAN puts rutile above anatase, and hcp Co above bcc.", "The gap of a halide in r²SCAN is typically 25 to 35% too narrow, by our tests."], "structure": {"origin_choice": 2, "cell": {"a": 10.2, "c": 7.188}, "sites": [["Al", "2c", 0.25, 0.25, 0.0907], ["Al", "2c", 0.25, 0.25, 0.5876], ["Al", "4d", 0, 0, 0], ["Al", "8i", 0.25, 0.5864, 0.6715], ["F", "2c", 0.25, 0.25, 0.3378], ["F", "2c", 0.25, 0.25, 0.8412], ["F", "4f", 0.75, 0.25, 0.2448], ["F", "8h", 0.1267, 0.8733, 0.5], ["F", "8i", 0.25, 0.0764, 0.5887], ["F", "8j", 0.1212, 0.1212, 0.0909], ["F", "16k", 0.0516, 0.6225, 0.1629]], "relaxed_in": "r²SCAN", "starting_structure": "a measured one from the Crystallography Open Database"}, "values": {"host_band_gap_eV": 10.03, "stable_charges": [1, -1], "transition_levels": [{"charges": "+1/-1", "above_valence_band_eV": 6.81, "below_conduction_band_eV": 3.22}], "formation_energy_with_fermi_level_at_valence_band_top_eV": {"+1": -2.94, "0": 4.1, "-1": 10.68}, "formation_energy_with_fermi_level_in_mid_gap_eV": 2.07, "growth_for_these_energies": {"favours_the_defect": "most", "chemical_potentials_from_elements_at_0_K_eV": {"H": -0.71}, "in_equilibrium_with": ["H₂ gas at 1000 K and 1 bar"]}, "capture_of_a_carrier": {"charge_before": -1, "captures": "hole", "zero_phonon_line_eV": 6.58, "relaxation_energy_eV": 3.79, "mean_phonon_energy_meV": 60, "huang_rhys_factor": 63.6, "classical_barrier_to_nonradiative_capture_eV": 0.51, "emission_peak_if_radiative_eV": 2.79, "emission_width_at_300_K_eV": 1.24}}, "ground_state": {"method": "r²SCAN", "program": "our DFT code", "energy_above_hull_meV_per_atom": 23, "magnetic_order": "none"}, "notes_on_the_results": {"notes": ["Aligned by the mean electrostatic potential, HSE06's valence-band top lies 1.17 eV below r²SCAN's, and its conduction-band bottom 0.25 eV above r²SCAN's, whose gap is 8.61 eV with the supercell's settings. Unless it is said below, a deep level stays put while those edges move, so its depth changes by that edge's shift.", "The level (+1/−1) takes more than one electron at once (negative U), and there the charge 0 lies 0.23 eV higher.", "At a charge of +1, it has 2 F at 1.12 to 1.21 Å. At a charge of −1, it has 2 Al at 1.69 to 1.75 Å, and one F atom has moved 0.9 Å away from it.", "At a charge of −1 the defect can capture a hole from the valence-band top, which frees 6.58 eV. The atoms then move, by 5.6 amu^½ Å in mass-weighted distance, and give 3.79 eV to phonons, so the emission peaks at 2.79 eV. Of that relaxation, 0.57 eV is the correction for the cell's size, mostly for the ions' polarisation beyond it. The motion and its forces are only those within the cell. By the forces that set off that motion, the phonons' mean energy is 60 meV, and so the Huang–Rhys factor is 64. That makes the band 1.12 eV wide at half its height in the cold, and 1.24 eV at 300 K. The two states' parabolas cross 0.51 eV up, which is the classical barrier to capture without light. Any error in HSE06's gap passes into these energies. This capture is at the level (0/−1), 6.58 eV above the valence-band top and 3.45 eV below the conduction-band bottom. That isn't among the levels above, since the state at a charge of 0 misses being stable by 0.23 eV where it comes nearest. In that state, with one unpaired electron and 66% of the atoms' spin on one H, it has 6 F at 2.01 to 2.15 Å and 2 Al at 2.27 to 2.34 Å. Stiff modes rule the phonons' mean energy, so the Huang–Rhys factor is a lower bound. The hole is taken from its band's edge, though by this method it first traps itself in this crystal, by 1.93 eV, which would lower the zero-phonon line by as much. In our tests in GaN, this method's emission peaks were 0.15 to 0.9 eV too low.", "H₂ is taken as no richer than at 1000 K and 1 bar, and all else is at 0 K. Steam and hydrogen's other gaseous compounds are counted only as solids at 0 K, so in a crystal that hydrogen reduces easily the true formation energy is higher. With the Fermi level less than 2.94 eV above the valence-band top its energy is below zero, so it would form until it had pushed the Fermi level back.", "The remaining notes are on the crystal's structure and ground state.", "The crystal lies 23 meV per atom above another structure of this formula, a measured one (COD 1000467) in space group R-3c."]}, "run_times": {"this_property": ["Our DFT code, r²SCAN single point (64 atoms, 16 k-points): 34 s on 4 vCPUs (AMD EPYC).", "Our DFT code, HSE06 single point (64 atoms, 8 k-points): 1.8 min on 32 vCPUs (AMD EPYC).", "Our DFT code, r²SCAN single point with band energies (64 atoms, 36 k-points, bands at 4 k-points): 17 s on 16 vCPUs (AMD EPYC).", "Our DFT code, r²SCAN DFPT Γ-point phonons, permittivity and Born charges with their ground state (64 atoms, 16 k-points, further k-points of its own for the field's response): 3.8 min on 16 vCPUs (AMD EPYC).", "pydefect, finite-size charge corrections, 13 runs: 2 to 3 s each on 4 vCPUs (AMD EPYC), summing to 31 s.", "Its runs, timed or not, include those on the perfect crystal, and any on an element, but not those behind its hull of competing phases."]}}